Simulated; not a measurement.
{"material": "In₀.₁₈₇₅Al₀.₁₂₅Ga₀.₆₈₇₅N/AlN on GaN(0001)", "family": "junctions of wurtzite nitrides and oxides", "design": {"substrate": "GaN", "face": "0001", "first": "In0.1875Al0.125Ga0.6875N", "second": "AlN"}, "junction": "In₀.₁₈₇₅Al₀.₁₂₅Ga₀.₆₈₇₅N/AlN on GaN(0001)", "substrate": "GaN", "face": "0001", "method": "VASP. Each layer is strained to the substrate's lattice and relaxed in r²SCAN+rVV10. Its band edges are HSE06's, plus the shift that spin–orbit coupling gives the valence edge in r²SCAN. A superlattice of the two, relaxed in r²SCAN, lines them up. An alloy's conduction edge is the centre of its lowest unfolded valley.", "check_against_measurements": {"summary": "Against ten measured wurtzite junctions, all with GaN or ZnO as one side, changes in the barrier for holes were worse than predicting none. That comes from ScAlN on GaN, which missed a second-hand value (Jin et al., 2020, as quoted by Lonergan et al., 2026) by 0.79 eV. Our DFT code gives the same barrier within 0.01, and the cause is unchecked. Scandium was left out of these rules after that was seen. The other nine missed by 0.07 on average, where their measured barriers average only 0.11 and none is over 0.25, so they miss the bar too. Of four barriers for electrons, two came out at about half the measured value, and one at over twice it. Larger barriers are unchecked, and the gaps weren't scored.", "properties": {"barrier for electrons": {"bar": "missed, with only four measured junctions against the six needed, which were 0.18 eV off on barriers that average 0.33", "least_change_taken_as_resolved": "0.35 eV"}, "barrier for holes": {"bar": "missed, with an error in a change of 0.25 eV, or 0.09 without one junction with scandium, where predicting no change has 0.17 and the bar is half of that", "least_change_taken_as_resolved": "0.35 eV"}}, "failed": {"barrier for holes, counting one junction with scandium, which was then left out of the family": "an error in a change of 0.25 eV, against a bar of 0.09 and 0.17 for predicting no change"}}, "limits": "The atoms are at rest and the interfaces abrupt. Each layer is taken as coherent and uniform, whether or not it could be grown so. This method's gaps are mostly too small, by up to about 0.3 eV in cubic III–V compounds, 0.5 in cubic II–VI ones and 0.9 in ZnO, so it can close a narrow gap that is really open. On this polar face the layers' polarisation gives them fields. The barriers are the steps at the interfaces, without those. An alloy's small cell can split its top valence bands without any strain, which lifts its valence edge. The small cell also mixes the valleys, so the conduction edge can lie 0.3 eV above the cell's lowest level, and is then uncertain by about 0.1. The line-up is the mean over two cuts of the alloy's cell, of which the first is shown.", "definition": "A barrier is the step in energy that a carrier meets in passing from the first layer into the second, as the mean of the superlattice's two interfaces. For electrons it is the second layer's conduction edge less the first's, and for holes the first layer's valence edge less the second's.", "barriers_eV": {"HSE06": {"electrons": 1.727, "holes": 0.594}, "HSE06 with spin–orbit coupling": {"electrons": 1.727, "holes": 0.593}}, "alignment_as_calculated": "of type I, with both carriers in the first layer", "fields_along_0001_in_the_superlattices_layers_MV_per_cm": [-6.8, 7.7], "first_layer": {"material": "In0.1875Al0.125Ga0.6875N", "cell": "one special quasirandom structure of 32 atoms", "unstrained_a_by_Vegards_law_A": 3.24, "mean_strain_in_plane_percent": -1.79, "strain_along_growth_axis_percent": 1.06, "mean_tensile_stress_in_plane_GPa": -7.7, "mean_bond_lengths_A": {"Al–N": 1.898, "Ga–N": 1.944, "In–N": 2.089}, "band_gap_eV": {"HSE06": 2.759, "HSE06 with spin–orbit coupling": 2.76}, "HSE06_valleys_above_conduction_edge_eV": {"Γ": [0.0], "U": [2.27, 2.28, 2.27], "K": [3.07], "M": [3.44, 3.42, 3.46]}, "r2SCAN_splitting_of_top_two_valence_bands_by_strain_and_the_cells_low_symmetry_eV": 0.011, "structure_before_relaxing": {"cell_A": [[6.364, 0.0, 0.0], [-3.182, 5.511, 0.0], [0.0, 0.0, 10.625]], "symbols": ["Ga", "N", "In", "N", "Ga", "N", "Ga", "N", "In", "N", "Ga", "N", "Ga", "N", "Ga", "N", "Ga", "N", "Al", "N", "Ga", "N", "Ga", "N", "Ga", "N", "Al", "N", "Ga", "N", "In", "N"], "positions_A": [[0.0, 1.837, 1.328], [0.0, 1.837, 3.32], [1.591, 0.919, 3.984], [1.591, 0.919, 0.664], [0.0, 1.837, 6.64], [0.0, 1.837, 8.632], [1.591, 0.919, 9.296], [1.591, 0.919, 5.976], [-1.591, 4.593, 1.328], [-1.591, 4.593, 3.32], [0.0, 3.674, 3.984], [0.0, 3.674, 0.664], [-1.591, 4.593, 6.64], [-1.591, 4.593, 8.632], [0.0, 3.674, 9.296], [0.0, 3.674, 5.976], [3.182, 1.837, 1.328], [3.182, 1.837, 3.32], [4.773, 0.919, 3.984], [4.773, 0.919, 0.664], [3.182, 1.837, 6.64], [3.182, 1.837, 8.632], [4.773, 0.919, 9.296], [4.773, 0.919, 5.976], [1.591, 4.593, 1.328], [1.591, 4.593, 3.32], [3.182, 3.674, 3.984], [3.182, 3.674, 0.664], [1.591, 4.593, 6.64], [1.591, 4.593, 8.632], [3.182, 3.674, 9.296], [3.182, 3.674, 5.976]]}, "structure_after_relaxing": {"cell_A": [[6.364, 0.0, 0.0], [-3.182, 5.511, 0.0], [0.0, 0.0, 10.622]], "symbols": ["Ga", "N", "In", "N", "Ga", "N", "Ga", "N", "In", "N", "Ga", "N", "Ga", "N", "Ga", "N", "Ga", "N", "Al", "N", "Ga", "N", "Ga", "N", "Ga", "N", "Al", "N", "Ga", "N", "In", "N"], "positions_A": [[-0.001, 1.853, 1.276], [-0.136, 1.876, 3.235], [1.568, 0.959, 4.051], [1.607, 1.033, 0.594], [-0.032, 1.83, 6.683], [-0.017, 1.833, 8.638], [1.607, 0.927, 9.245], [1.577, 0.92, 6.15], [-1.553, 4.602, 1.38], [-1.626, 4.473, 3.477], [0.0, 3.65, 4.025], [0.116, 3.638, 0.577], [-1.588, 4.568, 6.64], [-1.502, 4.632, 8.586], [0.023, 3.682, 9.251], [0.003, 3.646, 5.977], [3.196, 1.835, 1.359], [3.296, 1.902, 3.318], [4.771, 0.934, 3.958], [4.77, 0.906, 0.649], [3.209, 1.822, 6.634], [3.208, 1.733, 8.56], [4.764, 0.904, 9.294], [4.783, 0.926, 5.873], [1.581, 4.598, 1.392], [1.614, 4.612, 3.385], [3.173, 3.655, 4.014], [3.087, 3.632, 0.774], [1.583, 4.608, 6.578], [1.501, 4.662, 8.513], [3.156, 3.673, 9.305], [3.172, 3.657, 5.935]]}}, "second_layer": {"material": "AlN", "cell": "four atoms", "unstrained_a_by_Vegards_law_A": 3.102, "mean_strain_in_plane_percent": 2.58, "strain_along_growth_axis_percent": -1.56, "mean_tensile_stress_in_plane_GPa": 11.5, "mean_bond_lengths_A": {"Al–N": 1.913}, "band_gap_eV": {"HSE06": 5.08, "HSE06 with spin–orbit coupling": 5.08}, "HSE06_valleys_above_conduction_edge_eV": {"Γ": [0.0], "U": [1.04, 1.04, 1.04], "K": [1.26], "M": [1.55, 1.55, 1.55]}, "r2SCAN_splitting_of_top_two_valence_bands_eV": 0.531, "structure_before_relaxing": {"cell_A": [[3.182, 0.0, 0.0], [-1.591, 2.756, 0.0], [0.0, 0.0, 4.895]], "symbols": ["Al", "N", "Al", "N"], "positions_A": [[0.0, 1.837, 1.224], [0.0, 1.837, 3.059], [1.591, 0.919, 3.671], [1.591, 0.919, 0.612]]}, "structure_after_relaxing": {"cell_A": [[3.182, 0.0, 0.0], [-1.591, 2.756, 0.0], [0.0, 0.0, 4.892]], "symbols": ["Al", "N", "Al", "N"], "positions_A": [[0.0, 1.837, 1.189], [-0.0, 1.837, 3.092], [1.591, 0.919, 3.635], [1.591, 0.919, 0.646]]}}, "superlattice_before_relaxing": {"cell_A": [[6.364, 0.0, 0.0], [-3.182, 5.511, 0.0], [0.0, 0.0, 30.61]], "symbols": ["Ga", "N", "In", "N", "Ga", "N", "Ga", "N", "In", "N", "Ga", "N", "Ga", "N", "Ga", "N", "Ga", "N", "Al", "N", "Ga", "N", "Ga", "N", "Ga", "N", "Al", "N", "Ga", "N", "In", "N", "Ga", "N", "In", "N", "In", "N", "Ga", "N", "Ga", "N", "Al", "N", "Ga", "N", "Al", "N", "Al", "N", "Al", "N", "Al", "N", "Al", "N", "Al", "N", "Al", "N", "Al", "N", "Al", "N", "Al", "N", "Al", "N", "Al", "N", "Al", "N", "Al", "N", "Al", "N", "Al", "N", "Al", "N", "Al", "N", "Al", "N", "Al", "N", "Al", "N", "Al", "N", "Al", "N", "Al", "N", "Al", "N"], "positions_A": [[-0.001, 1.853, 1.276], [-0.136, 1.876, 3.235], [1.568, 0.959, 4.051], [1.607, 1.033, 0.594], [-0.032, 1.83, 6.683], [-0.017, 1.833, 8.638], [1.607, 0.927, 9.245], [1.577, 0.92, 6.15], [-1.553, 4.602, 1.38], [-1.626, 4.473, 3.477], [0.0, 3.65, 4.025], [0.116, 3.638, 0.577], [-1.588, 4.568, 6.64], [-1.502, 4.632, 8.586], [0.023, 3.682, 9.251], [0.003, 3.646, 5.977], [3.196, 1.835, 1.359], [3.296, 1.902, 3.318], [4.771, 0.934, 3.958], [4.77, 0.906, 0.649], [3.209, 1.822, 6.634], [3.208, 1.733, 8.56], [4.764, 0.904, 9.294], [4.783, 0.926, 5.873], [1.581, 4.598, 1.392], [1.614, 4.612, 3.385], [3.173, 3.655, 4.014], [3.087, 3.632, 0.774], [1.583, 4.608, 6.578], [1.501, 4.662, 8.513], [3.156, 3.673, 9.305], [3.172, 3.657, 5.935], [-0.001, 1.853, 11.898], [-0.136, 1.876, 13.856], [1.568, 0.959, 14.673], [1.607, 1.033, 11.216], [-1.553, 4.602, 12.001], [-1.626, 4.473, 14.099], [0.0, 3.65, 14.646], [0.116, 3.638, 11.199], [3.196, 1.835, 11.981], [3.296, 1.902, 13.94], [4.771, 0.934, 14.579], [4.77, 0.906, 11.271], [1.581, 4.598, 12.013], [1.614, 4.612, 14.007], [3.173, 3.655, 14.636], [3.087, 3.632, 11.396], [0.0, 1.837, 17.122], [0.0, 1.837, 19.024], [1.591, 0.919, 19.568], [1.591, 0.919, 16.578], [0.0, 1.837, 22.014], [0.0, 1.837, 23.917], [1.591, 0.919, 24.46], [1.591, 0.919, 21.471], [0.0, 1.837, 26.906], [0.0, 1.837, 28.809], [1.591, 0.919, 29.353], [1.591, 0.919, 26.363], [-1.591, 4.593, 17.122], [-1.591, 4.593, 19.024], [0.0, 3.674, 19.568], [0.0, 3.674, 16.578], [-1.591, 4.593, 22.014], [-1.591, 4.593, 23.917], [0.0, 3.674, 24.46], [0.0, 3.674, 21.471], [-1.591, 4.593, 26.906], [-1.591, 4.593, 28.809], [0.0, 3.674, 29.353], [0.0, 3.674, 26.363], [3.182, 1.837, 17.122], [3.182, 1.837, 19.024], [4.773, 0.919, 19.568], [4.773, 0.919, 16.578], [3.182, 1.837, 22.014], [3.182, 1.837, 23.917], [4.773, 0.919, 24.46], [4.773, 0.919, 21.471], [3.182, 1.837, 26.906], [3.182, 1.837, 28.809], [4.773, 0.919, 29.353], [4.773, 0.919, 26.363], [1.591, 4.593, 17.122], [1.591, 4.593, 19.024], [3.182, 3.674, 19.568], [3.182, 3.674, 16.578], [1.591, 4.593, 22.014], [1.591, 4.593, 23.917], [3.182, 3.674, 24.46], [3.182, 3.674, 21.471], [1.591, 4.593, 26.906], [1.591, 4.593, 28.809], [3.182, 3.674, 29.353], [3.182, 3.674, 26.363]]}, "superlattice_after_relaxing": {"cell_A": [[6.364, 0.0, 0.0], [-3.182, 5.511, 0.0], [0.0, 0.0, 30.61]], "symbols": ["Ga", "N", "In", "N", "Ga", "N", "Ga", "N", "In", "N", "Ga", "N", "Ga", "N", "Ga", "N", "Ga", "N", "Al", "N", "Ga", "N", "Ga", "N", "Ga", "N", "Al", "N", "Ga", "N", "In", "N", "Ga", "N", "In", "N", "In", "N", "Ga", "N", "Ga", "N", "Al", "N", "Ga", "N", "Al", "N", "Al", "N", "Al", "N", "Al", "N", "Al", "N", "Al", "N", "Al", "N", "Al", "N", "Al", "N", "Al", "N", "Al", "N", "Al", "N", "Al", "N", "Al", "N", "Al", "N", "Al", "N", "Al", "N", "Al", "N", "Al", "N", "Al", "N", "Al", "N", "Al", "N", "Al", "N", "Al", "N", "Al", "N"], "positions_A": [[-0.011, 1.855, 1.322], [-0.132, 1.881, 3.274], [1.585, 0.961, 4.025], [1.595, 1.034, 0.669], [-0.03, 1.836, 6.652], [-0.014, 1.837, 8.623], [1.607, 0.932, 9.218], [1.58, 0.925, 6.139], [-1.593, 4.581, 1.364], [-1.628, 4.475, 3.476], [0.006, 3.661, 4.004], [0.106, 3.635, 0.638], [-1.583, 4.576, 6.619], [-1.497, 4.637, 8.58], [0.027, 3.684, 9.225], [0.005, 3.656, 5.971], [3.193, 1.86, 1.341], [3.305, 1.924, 3.316], [4.771, 0.938, 3.945], [4.768, 0.913, 0.688], [3.209, 1.826, 6.614], [3.21, 1.735, 8.552], [4.769, 0.908, 9.265], [4.78, 0.929, 5.87], [1.597, 4.591, 1.367], [1.629, 4.614, 3.382], [3.177, 3.664, 4.017], [3.078, 3.63, 0.631], [1.583, 4.614, 6.56], [1.504, 4.665, 8.506], [3.16, 3.676, 9.274], [3.175, 3.664, 5.943], [0.0, 1.853, 11.871], [-0.136, 1.875, 13.844], [1.578, 0.956, 14.613], [1.609, 1.036, 11.205], [-1.549, 4.601, 11.961], [-1.621, 4.469, 14.072], [0.007, 3.652, 14.609], [0.122, 3.637, 11.185], [3.202, 1.836, 11.943], [3.307, 1.901, 13.915], [4.772, 0.93, 14.556], [4.775, 0.908, 11.254], [1.585, 4.601, 11.979], [1.618, 4.614, 13.984], [3.175, 3.654, 14.59], [3.091, 3.634, 11.377], [-0.021, 1.829, 17.164], [-0.02, 1.833, 19.043], [1.589, 0.909, 19.561], [1.586, 0.913, 16.735], [0.002, 1.833, 22.03], [0.001, 1.837, 23.92], [1.589, 0.917, 24.487], [1.59, 0.914, 21.46], [-0.004, 1.836, 26.935], [-0.006, 1.837, 28.821], [1.593, 0.944, 29.391], [1.589, 0.918, 26.376], [-1.602, 4.562, 17.135], [-1.597, 4.569, 19.026], [-0.002, 3.67, 19.588], [0.005, 3.652, 16.578], [-1.593, 4.592, 22.032], [-1.593, 4.593, 23.921], [-0.005, 3.673, 24.487], [0.001, 3.673, 21.474], [-1.592, 4.597, 26.95], [-1.591, 4.6, 28.851], [0.022, 3.674, 29.375], [-0.005, 3.676, 26.377], [3.197, 1.836, 17.146], [3.197, 1.837, 19.032], [4.77, 0.91, 19.603], [4.775, 0.917, 16.49], [3.175, 1.832, 22.034], [3.178, 1.837, 23.923], [4.772, 0.92, 24.479], [4.77, 0.911, 21.485], [3.184, 1.836, 26.932], [3.187, 1.837, 28.817], [4.771, 0.918, 29.393], [4.772, 0.923, 26.363], [1.594, 4.588, 17.103], [1.592, 4.592, 19.004], [3.179, 3.669, 19.594], [3.168, 3.653, 16.512], [1.588, 4.588, 22.045], [1.589, 4.59, 23.931], [3.183, 3.673, 24.488], [3.176, 3.672, 21.479], [1.59, 4.6, 26.924], [1.591, 4.606, 28.804], [3.161, 3.672, 29.371], [3.184, 3.677, 26.377]]}, "run_times": ["r²SCAN+rVV10 relaxation of a strained layer in VASP, 2 runs (4 to 32 atoms): 103 to 1,165 s each on 16 vCPUs (AMD EPYC).", "r²SCAN and HSE06 levels of a strained layer in VASP, 2 runs (4 to 32 atoms): 64 to 2,701 s each on 16 vCPUs (AMD EPYC, Intel Xeon).", "r²SCAN levels of a strained layer, without and with spin–orbit coupling, in VASP, 2 runs (4 to 32 atoms): 24 to 1,576 s each on 16 vCPUs (AMD EPYC, Intel Xeon).", "r²SCAN relaxation of the superlattice in VASP, 2 runs (96 atoms): 1,406 to 2,096 s each on 60 vCPUs (Intel Xeon)."]}